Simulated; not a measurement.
{"formula": "BeZnGe2As4", "space_group": "I-42m", "property": "band gap", "method": {"name": "HSE06, without phonons or spin–orbit coupling, but for the values that name the coupling", "program": "dft"}, "notes": ["The change that spin–orbit coupling makes to the gap is from HSE06 made self-consistent with it.", "In our tests on 16 gaps under 4 eV, HSE06 with the coupling was 0.2 eV narrower than measured on average, and it can be 1 eV narrower in an ionic crystal.", "Coordinates of k are in the reciprocal axes of the conventional cell."], "structure": {"cell": {"a": 5.537, "c": 10.988}, "sites": [["Be", "2a", 0, 0, 0], ["Zn", "2b", 0, 0, 0.5], ["Ge", "4d", 0, 0.5, 0.25], ["As", "8i", 0.2367, 0.2367, 0.1157]], "relaxed_in": "r²SCAN", "starting_structure": "a calculated one from the Alexandria database"}, "values": {"band_gap_eV": 0.46, "gap_type": "indirect", "valence_top_at": "Γ", "conduction_bottom_at": "zone-boundary point k = (0.5, 0.5, 0)", "least_direct_gap_eV": 0.73, "least_direct_gap_at": "Γ", "band_gap_with_spin_orbit_eV": 0.35, "least_direct_gap_with_spin_orbit_eV": 0.62}, "ground_state": {"method": "r²SCAN", "program": "dft", "energy_above_hull_meV_per_atom": 15, "band_gap_eV": 0.09, "magnetic_order": "none"}, "notes_on_the_results": {"on_the_method": {"known_error": "In our tests on 27 semiconductors to which it gave under 1 eV, HSE06 missed the measured gap by 0.2 eV on average."}}, "run_times": {"this_property": ["HSE06 single point with band energies, 2 runs (8 atoms, 5×5×5 k-mesh): 76 s (bands at 3 k-points) and 78 s (bands at 2 k-points) on 16 vCPUs (AMD EPYC).", "r²SCAN+SOC single point with band energies (8 atoms, 144 k-points, with a search for the band edges over many further k-points): 63 s on 16 vCPUs (AMD EPYC).", "HSE06+SOC single point with band energies, 2 runs (8 atoms, 5×5×5 k-mesh): 3.4 min (bands at 1 k-point) and 4.5 min (bands at 3 k-points) on 32 vCPUs (AMD EPYC).", "Together these used 5.2 vCPU-hours."]}}